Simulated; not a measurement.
{"formula": "Sr3In2Cl8", "space_group": "C2/m", "property": "refractive index and optical absorption", "method": {"name": "r²SCAN+rVV10 by independent particles, moved to HSE06's gap, without excitons, local fields, phonons or spin–orbit coupling", "program": "dft", "known_error": "In our tests on 54 crystals with direct gaps over 1.2 eV, it missed the refractive index measured below the gap by 3% on average, while Abbe numbers were about a quarter too high, and absorption near the edge was often only half the measured."}, "notes": ["The onsets rest on HSE06's gap, which is too narrow in such halides, and leave out excitons, which lower a real edge and so take back part of that error. In our tests on five, that gap lay from 1.5 eV under the measured edge of absorption to 0.3 above it.", "Coordinates of k are in the reciprocal axes of the conventional cell.", "The remaining notes are on the crystal's structure and ground state.", "The gap of a halide in r²SCAN+rVV10 is typically 25 to 35% too narrow, by our tests."], "values": {"refractive_index_at_long_wavelengths": 1.73, "electronic_permittivity": 3.0, "refractive_index_at_589_nm": 1.78, "birefringence_at_long_wavelengths": 0.008, "birefringence_at_589_nm": 0.008, "abbe_number": 23, "onset_of_direct_absorption_at_1_per_μm_eV": 4.66, "onset_above_band_gap_eV": 0.27, "onset_of_direct_absorption_at_10_per_μm_eV": 4.93, "direct_absorption_at_589_nm_per_μm": 0, "efficiency_of_an_ideal_solar_cell_0.5_μm_thick_by_direct_absorption_percent": 0.0}, "structure": {"cell": {"a": 15.115, "b": 8.647, "c": 7.4, "beta": 110.14}, "sites": [["Sr", "2a", 0, 0, 0], ["Sr", "4h", 0, 0.2586, 0.5], ["In", "4i", 0.2791, 0, 0.847], ["Cl", "4i", 0.1042, 0, 0.4109], ["Cl", "4i", 0.3851, 0, 0.5607], ["Cl", "8j", 0.1122, 0.23, 0.901]], "relaxed_in": "r²SCAN+rVV10", "starting_structure": "a calculated one from the Alexandria database"}, "ground_state": {"method": "r²SCAN+rVV10", "program": "dft", "energy_above_hull_meV_per_atom": 112, "magnetic_order": "none"}, "notes_on_the_results": {"notes": ["Every transition is moved up by 0.55 eV, which makes the least direct gap 4.53 eV, as in HSE06. The band gap in HSE06 is 4.39 eV, and without phonons nothing is absorbed between the two.", "The transition across r²SCAN+rVV10's least direct gap, at the zone-boundary point k = (1, 0, 0), is forbidden or nearly so: its Kane energy 2|p|²/m is under 0.01 eV. The first transition at that point whose mean Kane energy is 1 eV or more lies 0.11 eV higher.", "Some polarisation reaches 1 per μm at 4.63 eV, and at 4.87 eV all of them do, a spread of 0.24 eV. The first polarisation lies nearly perpendicular to the bc plane and the last along b, 90° apart.", "Up to 12 eV, the mean ε₂, smoothed by 0.1 eV, has peaks of 4.2 at 5.2 eV, 3.7 at 7.6 eV and 3.0 at 11.0 eV."]}, "run_times": {"this_property": ["HSE06 single point with band energies (13 atoms, 16 k-points, bands at 5 k-points): 28 s on 16 vCPUs (Intel Xeon).", "r²SCAN+rVV10 single point with independent-particle optics (13 atoms, 48 k-points, 24-point k-mesh for the optics, 149 bands, k·p interpolation between the k-points): 79 s on 4 vCPUs (Intel Xeon).", "r²SCAN+rVV10 single point with independent-particle optics (13 atoms, 48 k-points, 1 k-point for the optics, 52 empty bands): 64 s on 4 vCPUs (Intel Xeon).", "Together these used 17 vCPU-minutes."]}}